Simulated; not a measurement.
{"formula": "Zr2Pd4Zn3", "space_group": "C2/m", "property": "plasma frequency and Fermi velocity", "method": {"name": "r²SCAN", "program": "The DFT code and BoltzTraP2 26.3.1", "known_error": "In our tests on 28 metals, its plasma frequencies missed the measured ones by 13% in the median and were mostly too high, most of all in the magnets Fe and FeSn, at 1.7 and 2.6 times the measured."}, "notes": ["BoltzTraP2 interpolated the bands from 418 irreducible k-points. The sums over the Fermi surface are at 300 K, without spin–orbit coupling. The plasma frequency is Drude's, unscreened. All electrons are taken to have one mean free path λ, which isn't calculated. Correlations that make electrons heavier are left out."], "values": {"plasma_frequency_eV": 3.24, "rms_fermi_velocity_1e5_m_per_s": 4.36, "resistivity_times_mean_free_path_1e-16_ohm_m2": 21.7, "lowest_plasma_frequency_eV": 2.26, "highest_plasma_frequency_eV": 3.77, "resistivity_times_mean_free_path_along_best_axis_1e-16_ohm_m2": 16.2, "resistivity_times_mean_free_path_along_worst_axis_1e-16_ohm_m2": 41.9}, "structure": {"cell": {"a": 8.709, "b": 4.039, "c": 8.485, "beta": 107.11}, "sites": [["Zr", "4i", 0.3194, 0, 0.7751], ["Pd", "4i", 0.0222, 0, 0.3391], ["Pd", "4i", 0.3425, 0, 0.1097], ["Zn", "2a", 0, 0, 0], ["Zn", "4i", 0.3505, 0, 0.4417]], "relaxed_in": "r²SCAN", "starting_structure": "a calculated one from the Alexandria database"}, "ground_state": {"method": "r²SCAN", "program": "dft", "energy_above_hull_meV_per_atom": 27, "magnetic_order": "none"}, "notes_on_the_results": {"notes": ["The plasma frequency is 3.77 eV along b, 3.49 at 5° from [10−1] and 2.26 at 4° from [101], with a root mean square of 3.24. On their own k-mesh, these sums have 0.34 states per eV and atom at the Fermi level.", "The resistivity times λ is 16.2 × 10⁻¹⁶ Ω m² along b, 19.0 at 3° from [10−1] and 41.9 along [101], with a harmonic mean of 21.7."]}, "run_times": {"this_property": ["r²SCAN single point with band energies, 3 runs (9 atoms, 300 k-points): from 12 s (bands at 164 k-points) to 19 s (bands at 320 k-points) on 16 vCPUs (AMD EPYC), summing to 46 s.", "BoltzTraP2, band interpolation and Boltzmann transport, 2 runs (9 atoms, 5 bands): 3 s (164 irreducible k-points) and 4 s (418 irreducible k-points) on 4 vCPUs (AMD EPYC).", "Together these used 13 vCPU-minutes."]}}